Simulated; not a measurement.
{"formula": "CdZnTe2", "space_group": "P3m1", "property": "point defect", "of": {"defect": "Te on Zn's site"}, "method": {"name": "DD-RSH-CAM supercell at one k-point, with the atoms held where r²SCAN+rVV10 left them after a search in PBEsol, and corrected for its size", "program": "VASP 6.6.1, with our DFT code for the band gap and the permittivities, and pydefect 0.10.1 for the correction"}, "notes": ["Charges from +4 to −2 were calculated, in a supercell of 48 atoms whose images lie 11.5 Å apart. There, at one mean-value k-point, away from Γ, VASP relaxed 30 defect structures with PBEsol, and then, with r²SCAN+rVV10, the best at each charge that the defect held. A relaxation stops, often at its first step in the second functional, once it is predicted to gain under 4 meV more in the first or 8 meV in the second, and that gain is counted. One that runs out of steps may have up to 50 meV left. The size correction (after Kumagai and Oba) uses a static permittivity of 10.1 to 10.5 by axis.", "Only the nearest neighbours are listed, so longer bonds may be left out.", "The remaining notes are on the crystal's structure and ground state.", "The gap in r²SCAN+rVV10 is typically 20 to 30% too narrow, by our tests.", "With spin–orbit coupling a gap in r²SCAN+rVV10 is usually too narrow, so it needn't be nearer the real one than the gap without."], "caution": "Some of these results are doubtful; see the notes after them.", "values": {"host_band_gap_eV": 2.14, "stable_charges": [2, 1, 0, -2], "transition_levels": [{"charges": "+2/+1", "above_valence_band_eV": 0.07, "below_conduction_band_eV": 2.07}, {"charges": "+1/0", "above_valence_band_eV": 0.41, "below_conduction_band_eV": 1.73}, {"charges": "0/-2", "above_valence_band_eV": 1.37, "below_conduction_band_eV": 0.76}]}, "structure": {"cell": {"a": 4.434, "c": 7.355}, "sites": [["Cd", "1a", 0, 0, 0], ["Zn", "1b", "1/3", "2/3", 0.4924], ["Te", "1a", 0, 0, 0.3819], ["Te", "1b", "1/3", "2/3", 0.8508]], "relaxed_in": "r²SCAN+rVV10", "starting_structure": "a calculated one from the Alexandria database"}, "ground_state": {"method": "r²SCAN+rVV10", "program": "our DFT code", "energy_above_hull_meV_per_atom": 25, "magnetic_order": "none"}, "notes_on_the_results": {"notes": ["VASP then ran DD-RSH-CAM on five of the defect's structures and on the perfect cell, with the atoms held. Those are the states that were stable in r²SCAN or might become so, and the hybrid hasn't tested any other charge. The valence-band top is the perfect cell's highest level, moved by r²SCAN's step from its k-point to the true top, and the gap of 2.1 eV is DD-RSH-CAM's by our DFT code. These values leave out spin–orbit coupling, which narrows the ground state's gap by 0.27 eV. DD-RSH-CAM's share of exact exchange falls from 100% at short range to 13% at long range, which is the inverse of the crystal's electronic permittivity, and is half way between at 0.4 Å.", "As the Fermi level rises through the gap, the defect's charge goes from +2 to +1, then 0, then −2. (+2/+1) lies 0.07 eV above the valence-band top and 2.07 eV below the conduction-band bottom. (+1/0) lies 0.41 eV above the valence-band top and 1.73 eV below the conduction-band bottom. (0/−2) lies 1.37 eV above the valence-band top and 0.76 eV below the conduction-band bottom. It takes more than one electron at once (negative U), and there the charge −1 lies 0.11 eV higher.", "Counting from the valence-band top, the study from r²SCAN+rVV10's energies, in HSE06's gap of 1.7 eV, has (+1/0) at 0.21 eV; (0/−2) at 1.14 eV. That puts (+1/0) 1.47 eV and (0/−2) 0.55 eV below HSE06's conduction-band bottom.", "At a charge of +2, it has 4 Te at 2.86 to 3.03 Å, where Zn had 4 Te at 2.64 to 2.69 Å. At a charge of +1, with one unpaired electron and 87% of the atoms' spin on two Te, it has 4 Te at 2.86 to 3.41 Å, where Zn had 4 Te at 2.64 to 2.69 Å, and lies 0.6 Å off the site. At a charge of 0, it has 3 Te at 2.86 to 2.97 Å, where Zn had 4 Te at 2.64 to 2.69 Å (of which 1 Te is now 3.78 Å away), and lies 1.0 Å off the site. At a charge of −2, it has 1 Zn at 2.83 Å, 2 Te at 2.88 to 3.13 Å and 1 Cd at 2.90 Å, where Zn had 4 Te at 2.64 to 2.69 Å (of which 2 Te are now 3.78 to 3.90 Å away), and lies 1.8 Å off the site, and one Te atom has moved 1.4 Å away from the defect's site.", "That near the valence-band top, and at so high a charge, (+2/+1) may not lie in the gap at all, given the error of the correction for the cell's size.", "The remaining notes are on the crystal's structure and ground state.", "Another structure of this formula, one from the Materials Project in space group I-42d, lies 22 meV per atom below the crystal."], "on_the_method": {"known_error": "This sort of defect wasn't checked systematically, but donors' levels deeper than 0.1 eV were 0.4 eV from measured ones on average, and anion vacancies' 0.2 eV."}}, "run_times": {"this_property": ["Our DFT code, r²SCAN DFPT permittivity and Born charges with their ground state (4 atoms, 240 k-points, 756-point k-mesh for the density and further k-points of its own for the field's response): 84 s on 4 vCPUs (AMD EPYC).", "Our DFT code, RPA@r²SCAN dielectric matrix at one q-point with its ground state (4 atoms, 9 k-points, 1,124 empty bands, 150 eV screening cutoff): 25 s on 16 vCPUs (AMD EPYC).", "Our DFT code, DD-RSH-CAM single point (4 atoms, 144 k-points): 32 s on 16 vCPUs (AMD EPYC).", "Our DFT code, r²SCAN single point, 2 runs (4 atoms): 3 s (75 k-points) and 6 s (375 k-points) on 4 vCPUs (AMD EPYC).", "Our DFT code, r²SCAN single point with band energies, 2 runs (4 atoms, 75 k-points): 4 s (bands at 7 k-points) and 7 s (bands at 68 k-points) on 4 vCPUs (AMD EPYC).", "Our DFT code, HSE06 single point (4 atoms, 144 k-points): 20 s on 16 vCPUs (AMD EPYC).", "Our DFT code, r²SCAN single point with band energies (4 atoms, 196 k-points, bands at 4 k-points): 6 s on 4 vCPUs (AMD EPYC).", "Our DFT code, r²SCAN DFPT Γ-point phonons, permittivity and Born charges with their ground state (4 atoms, 240 k-points, 756-point k-mesh for the density and further k-points of its own for the field's response): 38 s on 16 vCPUs (AMD EPYC).", "pydefect, finite-size charge corrections, 31 runs: 2 to 3 s each on 4 vCPUs (AMD EPYC), summing to 68 s.", "Its runs, timed or not, include those on the perfect crystal, and the semilocal search for the defect's structures."]}}